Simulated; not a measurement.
{"formula": "EuNi5In", "space_group": "R-3m", "property": "relaxed structure and formation energy", "method": {"name": "r²SCAN", "program": "dft", "known_error": "On magnetic metals in our tests, it missed measured formation enthalpies by 0.08 eV per atom and volumes by 2% on average. Its competing phases and elements may have used one too. Put on one zero, their energies agreed within 0.13 meV per atom in nine of ten, but about one magnetic run in fifty ended in another state."}, "notes": ["A learned potential took the relaxation's first steps, and DFT finished it. No distortion of lower symmetry was looked for, except any that an order of spins or orbitals brings, so the crystal may be unstable against one.", "The hull is built from a list of measured and predicted phases of these elements, in the same method. Most of those were relaxed by a learned potential and then loosely by DFT, which in a few left the potential's cell as it was.", "In our tests the cohesive energies of 22 transition metals missed by 0.4 eV per atom on average, and a compound carries its elements' errors in proportion.", "The states at the Fermi level are averaged over about 0.1 eV.", "A label such as Eu1 counts that element's sites, in the structure's order.", "r²SCAN puts Eu's filled 4f levels too high, which narrows the gap of a compound of divalent Eu or closes it, and its volume can be 5% too small. It also binds trivalent Eu too weakly, by about 0.6 eV for each Eu atom beyond its usual error, in our test against measurement.", "r²SCAN can give a metal moments that are too large, or that the real one lacks, and can choose the wrong order."], "caution": "Some of these results are doubtful; see the notes after them.", "structure": {"cell": {"a": 4.88, "c": 29.474}, "sites": [["Eu", "3a", 0, 0, 0], ["Eu", "3b", 0, 0, 0.5], ["Ni", "6c", 0, 0, 0.1662], ["Ni", "6c", 0, 0, 0.3001], ["Ni", "18h", 0.1659, 0.8341, 0.9007], ["In", "6c", 0, 0, 0.3896]], "relaxed_in": "r²SCAN", "before_relaxation": {"source": "a measured one from the Crystallography Open Database", "space_group": "R-3m", "cell": {"a": 4.896, "c": 29.751}, "sites": [["Eu", "3a", 0, 0, 0], ["Eu", "3b", 0, 0, 0.5], ["Ni", "6c", 0, 0, 0.1665], ["Ni", "6c", 0, 0, 0.3018], ["Ni", "18h", 0.1657, 0.8343, 0.9014], ["In", "6c", 0, 0, 0.3897]]}}, "values": {"formation_energy_eV_per_atom": -0.185, "energy_above_hull_meV_per_atom": 8, "cohesive_energy_eV_per_atom": 4.16, "band_gap_eV": 0.0, "states_at_fermi_level_per_eV_per_atom": 1.04, "unenhanced_sommerfeld_coefficient_mJ_per_K2_per_mol_of_atoms": 2.46, "density_g_per_cm3": 9.18, "volume_Å3_per_atom": 14.47, "magnetic_order": "ferrimagnetic", "kind_of_order_is_decided_in_this_method": true, "net_moment_μB_per_formula_unit": 5.28, "dimensions_of_bonding": 3, "is_polar": false, "nearest_neighbours_Å": {"Ni–Ni": 2.41, "Ni–In": 2.64, "Eu–Ni": 2.82}, "neighbours": {"Eu1": "12 Ni (6 at 2.98 and 6 at 3.25 Å) and 6 In at 3.27 Å", "Eu2": "18 Ni (6 at 2.82 and 12 at 3.15 Å) and 2 In at 3.25 Å", "Ni1": "9 Ni (3 at 2.42, 3 at 2.45 and 3 at 2.82 Å) and 3 Eu at 2.82 Å", "Ni2": "3 Ni at 2.41 Å, 4 In (1 at 2.64 and 3 at 2.90 Å) and 3 Eu at 2.98 Å", "Ni3": "7 Ni at 2.41 to 2.45 Å, 2 In at 2.75 Å and 3 Eu (2 at 3.15 and 1 at 3.25 Å) [icosahedron]", "In": "10 Ni (1 at 2.64, 6 at 2.75 and 3 at 2.90 Å) and 4 Eu (1 at 3.25 and 3 at 3.27 Å)"}, "lowest_mixture_of_other_formulas": [{"formula": "EuNi5", "space_group": "P6/mmm", "share_of_atoms": 0.429, "formation_energy_eV_per_atom": -0.125, "structure_is_from": "the Materials Project"}, {"formula": "Ni", "share_of_atoms": 0.357}, {"formula": "EuIn2", "space_group": "P6_3/mmc", "share_of_atoms": 0.214, "formation_energy_eV_per_atom": -0.647, "structure_is_from": "the Materials Project"}], "energy_above_that_mixture_meV_per_atom": 8}, "measured": ["Measured at an unlisted temperature: a = 4.896 Å and c = 29.751 Å (Bigun et al., Acta Crystallographica C, 2011; COD 2018148). The relaxed volume is 1.6% smaller. In the measured cell, the relaxed fractional coordinates put every atom within 0.06 Å of its measured place.", "Measured: volume 14.70 Å³/atom (293 K, diffraction)."], "notes_on_the_results": {"notes": ["The formation energy is relative to distorted bcc Eu (antiferromagnetic in r²SCAN), ferromagnetic fcc Ni and tetragonal In.", "Another structure of this formula, one built by analogy with a form of LaNi₅In, in space group P6_3/mmc, lies 3 meV per atom above the crystal, which counts as a tie, and has nearly the same volume.", "The relaxed crystal is itself among the listed phases, one from the Materials Project, and the Materials Project or the COD lists a sample in its space group."]}, "run_times": {"relaxation_and_ground_state": ["r²SCAN single point (14 atoms, 49 k-points, spin-polarised): 17 s on 4 vCPUs (AMD EPYC).", "r²SCAN single point, 6 runs (14 atoms, spin-polarised): from 6 s (256 k-points, light settings) to 30 s (400 k-points) on 16 vCPUs (AMD EPYC), summing to 1.7 min.", "r²SCAN relaxation, 2 runs (14 atoms, spin-polarised): 27 s (400 k-points, 4 steps) and 31 s (242 k-points, 5 steps) on 16 vCPUs (AMD EPYC).", "r²SCAN single point, 52 runs (14 atoms, 256 k-points, spin-polarised, light settings): 33 s to 21 min each on 16 vCPUs (AMD EPYC), summing to 3.4 h.", "r²SCAN single point, 27 runs (spin-polarised, light settings): from 2.3 min to 15 min (both of those: 14 atoms, 256 k-points) on 32 vCPUs (AMD EPYC), summing to 3.1 h.", "r²SCAN single point, with its SCF unconverged, 4 runs (spin-polarised, light settings): from 7.3 min (28 atoms, 128 k-points) to 13 min (14 atoms, 256 k-points) on 16 vCPUs (AMD EPYC), summing to 40 min.", "r²SCAN single point with band energies (14 atoms, 400 k-points, bands at 150 k-points, spin-polarised): 37 s on 16 vCPUs (AMD EPYC).", "Together these used 165 vCPU-hours."]}}